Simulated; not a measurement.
{"material": "amorphous Hf₄₇Si₃₉Al₁₄ oxide", "family": "amorphous high-κ oxides", "design": {"base": "Hf", "second": "Al", "second_percent": 14, "third": "Si", "third_percent": 39, "fourth": null, "fourth_percent": 0, "nitrogen": 0}, "nominal_atomic_percent": {"Al": 4.78, "Hf": 16.04, "O": 65.87, "Si": 13.31}, "method": "The learned potential PET-MAD-S 1.6 cooled 6 melts of about 100 atoms (starting temperature 4100 to 4400 K) at 91 to 97 K/ps, with its pressure corrected to DFT's, to 45% of their starting temperature, and then to 300 K in a few ps. r²SCAN+rVV10 then relaxed each glass's atoms and volume at 0 K. Springs kept the hot anions from pairing. So fast a quench leaves more disorder than a real glass has, and the composition may really crystallise or unmix. VASP then calculated the cells in r²SCAN+rVV10 at one k-point, without spin. A cell counts as relaxed if no force is over 0.15 eV/Å. A learned potential proposes how the ions follow a strain or a field, and directions in which it slides are pinned. That can leave one cell's modulus a fifth too high. The moduli are Voigt's averages, an upper bound. Neighbours are counted within 1.32 times the cation's usual distance to its three nearest anions, and their means are over the cations. The mean bond length averages each kind of bond's median. The formation energy is from the elements' crystals and molecules, whose runs had their own cutoff and k-meshes, with no correction. The electrons' responses are plain r²SCAN's. The spectrum is of independent electrons on a finer mesh, with the empty bands raised by HSE06's shift. Tauc's line is fitted where α is 30,000 to 200,000 per cm, and no gap is given where it ends well below the cells' lowest transitions. The index is at 633 nm, from ε∞ in a finite field, with that spectrum's dispersion.", "check_against_measurements": {"summary": "Against measurements on dense films and bulk glasses of oxides and oxynitrides, this method's mean error, and its root-mean-square error in a change, were: density 1% low and 5% (45 cases); Young's modulus 18% low and 21% (29 cases); index 1% high and 3% (34 cases); dielectric constant κ 3% low and 37% (76 cases); Tauc gap 13% low and 23% (31 cases, and 1 with no value). Over amorphous materials of all sorts, they were 1% high and 2% for 50 bond lengths, and 1% high and 13% for 53 coordination numbers. No formation energy or thermal conductivity was compared.", "properties": {"density": {"bar": "met", "least_change_taken_as_resolved": "12%"}, "Young's modulus": {"bar": "missed, with an error in a change of 21% (23% among films), against a bar of 11% and 64% for predicting no change", "least_change_taken_as_resolved": "26%"}, "refractive index": {"bar": "missed, with an error in a change of 4.1% among films, against a bar of 3.5% and 19% for predicting no change", "least_change_taken_as_resolved": "7%"}, "dielectric constant κ": {"bar": "missed, with an error in a change of 37% (45% among films), against a bar of 15% and 90% for predicting no change", "least_change_taken_as_resolved": "57%"}, "Tauc gap": {"bar": "missed, with an error in a change of 23%, against a bar of 9% and 39% for predicting no change", "least_change_taken_as_resolved": "26%"}, "mean bond length": {"bar": "missed, with an error in a change of 2.7% among films, against a bar of 2% and 22% for predicting no change", "least_change_taken_as_resolved": "4%"}, "mean coordination number": {"bar": "missed, with an error in a change of 13% (15% among films), against a bar of 10% and 69% for predicting no change", "least_change_taken_as_resolved": "17%"}}}, "density_g_per_cm3": {"mean": 5.655, "standard_error": 0.069, "cells": 6}, "youngs_modulus_gpa": {"mean": 102.071, "standard_error": 5.697, "cells": 6}, "refractive_index": {"mean": 1.79, "standard_error": 0.013, "cells": 4}, "static_dielectric_constant": {"mean": 10.511, "standard_error": 0.824, "cells": 4}, "tauc_gap_ev": {"mean": 6.009, "standard_error": 0.062, "cells": 4}, "mean_coordination": {"mean": 5.054, "standard_error": 0.047, "cells": 6}, "mean_bond_length_angstrom": {"mean": 1.917, "standard_error": 0.005, "cells": 6}, "formation_energy_ev_per_atom": {"mean": -3.315, "standard_error": 0.005, "cells": 6}, "reuss_lower_bound_on_youngs_modulus_gpa": 90.891, "neighbours": {"Al": {"O": {"number": 4.286, "median_distance_angstrom": 1.782}}, "Hf": {"O": {"number": 6.125, "median_distance_angstrom": 2.103}}, "O": {"Al": {"number": 0.305, "median_distance_angstrom": 1.782}, "Hf": {"number": 1.492, "median_distance_angstrom": 2.103}, "Si": {"number": 0.82, "median_distance_angstrom": 1.628}}, "Si": {"O": {"number": 4.037, "median_distance_angstrom": 1.628}}}, "spectrum": {"note": "Near and below the gap it includes the defect states that so fast a quench leaves.", "photon_energy_ev": [5.0, 5.5, 6.0, 6.5, 7.0, 7.5, 8.0, 8.5, 9.0], "epsilon_2": [0.0, 0.004, 0.044, 0.254, 0.917, 1.86, 2.578, 2.99, 3.143]}, "notes_on_the_results": {"remarks": ["HSE06's highest filled and lowest empty levels at Γ, which may be a defect's, lie 5.69, 5.89, 5.77, 5.51 eV apart in the cells. It puts the six levels on each side of the gap 1.16 eV further apart, on average, than r²SCAN does.", "Tauc's line is fitted to the cells' mean r²SCAN spectrum of independent electrons, raised by that much, where α is 30,000 to 200,000 cm⁻¹. α first reaches 10,000 cm⁻¹ at 6.15 eV and 100,000 cm⁻¹ at 6.85 eV.", "The cells' own indices are 1.801, 1.821, 1.767, 1.771, and those cells' mean density is 5.693 g/cm³."]}, "run_times": ["melt and quench on the learned potential PET-MAD-S 1.6 (with VASP's single points, to correct its pressure), 6 runs (97 to 102 atoms): 2,970 to 7,198 s each on 4 vCPUs (AMD EPYC, Intel Xeon).", "r²SCAN+rVV10 relaxation in VASP, 6 runs (97 to 102 atoms): 327 to 939 s each on 16 vCPUs (AMD EPYC).", "r²SCAN response to a field in VASP, 4 runs (97 to 102 atoms): 1,020 to 2,677 s each on 16 vCPUs (AMD EPYC, Intel Xeon).", "r²SCAN+rVV10 force constants in VASP, 4 runs (97 to 102 atoms): 497 to 695 s each on 16 vCPUs (AMD EPYC, Intel Xeon).", "r²SCAN+rVV10 elastic constants in VASP, 6 runs (97 to 102 atoms): 827 to 1,620 s each on 16 vCPUs (AMD EPYC).", "HSE06 levels in VASP, 4 runs (97 to 102 atoms): 124 to 188 s each on 16 vCPUs (AMD EPYC, Intel Xeon).", "r²SCAN optical spectrum in VASP, 4 runs (97 to 102 atoms): 538 to 654 s each on 16 vCPUs (AMD EPYC, Intel Xeon).", "r²SCAN response to a field in VASP (again, by damped steps, as the Born charges had missed their sum rule) (100 atoms): 1,127 s on 16 vCPUs (Intel Xeon)."]}